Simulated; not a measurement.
{"formula": "Zn2SeS", "space_group": "P-4m2", "property": "electronic permittivity and Born charges", "method": {"name": "HSE06 perturbation theory, with the ions held, on the structure from r²SCAN", "program": "dft", "known_error": "In our tests of HSE06 on 19 crystals without moments, the electronic permittivity was typically 2% from the measured one, and at worst 35% too low."}, "notes": ["The indices and the reflectance, at normal incidence, hold well below the gap and above the vibrations, and the polarisability is by Clausius and Mossotti's relation. A single permittivity is a mean over directions, and the single index and the reflectance follow from the mean electronic permittivity. The principal indices are listed lowest first, and the birefringence is their spread.", "Tensors have x along a and y in the plane of a and b, and a Born tensor is that of the atom at its site's listed position, with a row for each direction of the field.", "The structure's stability wasn't tested in HSE06.", "The remaining notes are on the crystal's structure and ground state.", "The gap in r²SCAN is typically 20 to 30% too narrow, by our tests."], "caution": "The crystal's structure or ground state is in some doubt; see the notes after the results.", "structure": {"cell": {"a": 3.908, "c": 5.526}, "sites": [["Zn", "2g", 0, 0.5, 0.2629], ["Se", "1a", 0, 0, 0], ["S", "1c", 0.5, 0.5, 0.5]], "relaxed_in": "r²SCAN", "starting_structure": "a calculated one from the Materials Project"}, "values": {"electronic_permittivity": 5.58, "refractive_index": 2.36, "principal_refractive_indices": [2.361, 2.362, 2.362], "birefringence": 0.001, "reflectance_below_the_gap": 0.164, "electronic_polarisability_Å3_per_formula_unit": 12.2, "electronic_permittivity_tensor": [[5.58, 0, 0], [0, 5.58, 0], [0, 0, 5.58]], "born_charges_e": [{"site": "Zn", "mean": 2.03, "tensor": [[2.02, 0, 0], [0, 2.03, 0], [0, 0, 2.04]]}, {"site": "Se", "mean": -1.91, "tensor": [[-1.87, 0, 0], [0, -1.87, 0], [0, 0, -1.97]]}, {"site": "S", "mean": -2.16, "tensor": [[-2.19, 0, 0], [0, -2.19, 0], [0, 0, -2.1]]}]}, "ground_state": {"method": "r²SCAN", "program": "dft", "energy_above_hull_meV_per_atom": 10, "magnetic_order": "none"}, "notes_on_the_results": {"notes": ["The remaining notes are on the crystal's structure and ground state.", "Learned potentials relaxed some other structures of this formula and put them higher, and DFT didn't calculate them, so one may still be lower."]}, "run_times": {"this_property": ["HSE06 single point (4 atoms, 64 k-points): 11 s on 16 vCPUs (AMD EPYC).", "HSE06 DFPT permittivity and Born charges with their ground state (4 atoms, 64 k-points, 64-point k-mesh for the field's response in a reduced basis, 3×3×3 k-mesh for the exact exchange in that response): 3.0 min on 32 vCPUs (AMD EPYC).", "Together these used 99 vCPU-minutes."]}}